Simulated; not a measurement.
{"material": "amorphous SiO₂/largely crystalline HfO₂ with an oxide layer of 75% Sc and 25% C", "family": "dipole layers between amorphous silica and largely crystalline hafnia", "design": {"dopant": "Sc", "codopant": "C", "share": 25}, "added_cations_1e14_per_cm2": {"C": 1.81, "Sc": 5.44}, "method": "Learned potentials made this structure. NEP89 quenched the two films, and PET-MAD relaxed them, and then, with every mass set to 25 u, melted the middle of the stack at 5000 K, held it at 3200 K for 4.5 ps, cooled it to 1400 K in 9 ps and then to 100 K, and relaxed it. r²SCAN at 500 eV (PAW, Γ point, dipole correction) then relaxed it for up to 12 steps, towards 0.12 eV/Å. Atoms tagged 0 stayed where the potentials put them, and those tagged 2 moved as one body. The undoped stacks' and crystalline oxides' values were calculated beforehand in the DFT code, with the same PAW files. A threshold shift is the vacuum step of a blank, which is the same stack with a layer of HfO₂, less this stack's. In trials with C alone, no chain of bonds joined the silica to the hafnia in 12 of 16 cells. The shift of such a cell is that of two separate faces with the oxide between them, and not of a bonded gate stack. About half of the carbon was free CO₂.", "check_against_measurements": "This method missed its check: for six elements, differences between mean shifts were 0.32 V off, where 0.25 was allowed and predicting no change gives 0.44. That supports a large change's direction, and not its size. The other quantities are unchecked. No measured shift was compared for C. Measured with Sc alone, in other stacks: −0.05 V for a whole film of its oxide, with fixed charge taken out (Adachi et al., ECS Transactions 11(4), 157, 2007).", "limits": "There is no silicon channel, gate metal or fixed charge, and the layer was put at the interface by hand. The potentials have no explicit long-range electrostatics. PET-MAD's energies favour large dipoles more than r²SCAN's do, so it probably exaggerates differences between layers. The slab's free faces can set its gap. The melt's height is fixed by an assumed volume for each oxide, which the added thickness mostly repeats.", "note": "This is one small glass. Its step scatters from glass to glass by 0.6 to 1.2 V, depending on the layer, so only the mean of many is a prediction. A state's shares are as the DFT code divides it among the atoms, and another division would give other shares.", "zero_of_the_shifts": "The blank only adds HfO₂ to HfO₂, which should shift nothing, yet its vacuum step lies 0.26 ± 0.05 V from that of the stack with no layer, for an unknown cause. So the zero of these shifts is unsure by about that much, and those from the blank were mostly more negative than the measured ones. This layer's mean shift is negative from the blank and positive from the stack with no layer, so the calculation doesn't show which way it moves a threshold.", "threshold_shift_of_all_cells_V": {"mean": -0.112, "standard_error": 0.085, "cells": 128, "mean_from_the_stack_with_no_layer": 0.152}, "r2SCAN": {"vacuum_step_hafnia_less_silica_eV": -1.397, "slab_gap_eV": 3.854, "highest_filled_state_shares": {"O": 0.95, "Si": 0.0, "Hf": 0.03, "Sc": 0.01, "C": 0.0}, "lowest_empty_state_shares": {"O": 0.32, "Si": 0.0, "Hf": 0.25, "Sc": 0.42, "C": 0.0}, "threshold_shift_V": -0.065, "largest_force_left_eV_per_angstrom": 0.161, "dopants": {"C": {"effective_coordination_number": 2.48, "oxygen_bond_angstrom": 1.221, "share_of_its_oxygens_on_Si": 0.2, "share_of_its_oxygens_on_Hf": 0.2}, "Sc": {"effective_coordination_number": 4.58, "oxygen_bond_angstrom": 2.042, "share_of_its_oxygens_on_Si": 0.46, "share_of_its_oxygens_on_Hf": 0.54}}, "Si_O_Si_bridges": 42, "oxygens_on_one_Si": 12, "O_O_bonds": 0}, "structure_from_the_learned_potentials": {"cell_angstrom": [10.5, 10.5, 29.0], "elements": "O Si O O O O O O O O O O O Si Si Si O O Si Si O O O O Si Si O Si Si O Si O Si O O O O Si O Si Si O O O Si O O O O O Si O O O O O O O Si O Si O Si O O Si Si Si Si O O O Hf O O Hf Hf O O O O O O O O O O O O Hf O O O Hf O Hf O O O O O O Hf O Hf O O Hf Hf Hf O O Hf O O O Hf Hf O O O O Hf O Hf Hf O Hf O Hf O Hf O O Hf Hf O O O Hf O O O Hf O Sc O O O O O Sc O O Sc C O O Sc O O O C Sc Sc", "tags": "011001110001000011001101111100011001001110000010100101100001111000110011111211222221112122211112112122211122112122221122112121221122211222111212111111111111111111111", "positions_angstrom": [[9.02, 7.674, 6.065], [7.938, 8.145, 12.238], [2.949, 7.034, 10.834], [6.569, 7.898, 8.675], [5.704, 0.952, 7.717], [2.725, 8.851, 12.658], [7.026, 6.839, 12.438], [2.654, 1.923, 9.395], [7.184, 9.766, 6.127], [5.627, 4.313, 5.499], [6.888, 3.154, 7.384], [1.274, 3.421, 11.166], [9.786, 10.264, 6.025], [10.114, 6.482, 6.403], [3.222, 9.884, 6.345], [6.782, 3.162, 5.756], [2.018, 6.406, 13.347], [10.342, 0.282, 13.687], [4.653, 4.762, 6.765], [9.652, 3.538, 6.04], [5.508, 6.267, 10.304], [0.757, 5.952, 10.393], [3.261, 10.345, 7.897], [5.84, 2.63, 9.866], [5.721, 6.112, 11.89], [2.198, 6.16, 9.714], [1.948, 10.154, 10.399], [1.163, 0.968, 14.239], [9.175, 4.836, 8.662], [6.327, 1.685, 5.265], [5.993, 0.391, 6.193], [7.004, 10.254, 9.817], [2.753, 10.282, 11.857], [0.166, 2.249, 5.898], [3.303, 5.57, 6.34], [10.162, 4.958, 12.574], [5.41, 5.811, 7.731], [2.508, 6.942, 6.757], [6.204, 2.148, 12.505], [5.45, 3.172, 11.396], [7.691, 8.903, 9.343], [2.224, 7.022, 8.35], [3.272, 8.268, 6.265], [9.987, 6.098, 7.995], [8.67, 9.215, 6.556], [1.891, 0.118, 5.724], [8.403, 8.192, 10.672], [4.352, 3.371, 7.601], [8.606, 2.783, 13.551], [10.084, 5.055, 5.593], [0.534, 0.724, 6.427], [9.524, 4.166, 10.08], [1.067, 7.062, 6.046], [4.263, 0.101, 11.456], [6.006, 4.532, 12.013], [8.748, 9.251, 8.177], [8.274, 3.358, 5.184], [9.363, 3.619, 7.623], [5.638, 2.512, 8.19], [3.849, 3.167, 11.417], [7.102, 2.517, 13.989], [4.506, 6.704, 12.778], [0.164, 4.622, 11.12], [4.597, 10.316, 5.625], [0.81, 0.624, 8.057], [6.348, 6.304, 8.931], [2.636, 3.244, 10.317], [3.049, 7.309, 12.407], [2.168, 0.381, 8.947], [7.698, 5.417, 8.926], [7.173, 9.583, 12.54], [2.83, 4.663, 9.497], [7.694, 0.634, 16.964], [8.814, 4.304, 17.728], [4.006, 3.518, 20.013], [1.984, 0.713, 23.384], [2.788, 0.002, 19.413], [1.94, 1.772, 18.792], [3.733, 7.112, 23.815], [3.733, 9.919, 23.756], [7.232, 9.921, 23.764], [7.234, 1.862, 23.814], [3.733, 4.67, 23.761], [8.462, 9.5, 15.8], [6.962, 0.779, 18.964], [1.517, 6.985, 17.426], [8.973, 4.716, 21.808], [3.756, 8.084, 15.791], [8.982, 7.438, 22.0], [8.982, 0.716, 23.386], [5.482, 9.964, 21.802], [6.518, 3.762, 14.84], [7.7, 5.976, 19.771], [5.778, 2.477, 19.019], [10.462, 5.87, 19.268], [1.983, 5.964, 23.388], [9.521, 1.271, 17.226], [9.175, 7.302, 17.46], [8.972, 9.965, 21.802], [6.735, 2.506, 17.185], [7.231, 4.672, 23.769], [5.482, 4.716, 21.807], [5.484, 0.715, 23.387], [7.333, 8.657, 20.149], [5.036, 5.548, 19.761], [3.422, 8.631, 20.204], [3.733, 1.86, 23.814], [0.234, 3.301, 22.288], [10.498, 5.648, 17.134], [1.789, 7.482, 19.358], [1.981, 4.712, 21.805], [1.159, 3.961, 17.557], [3.735, 8.55, 22.285], [1.984, 2.185, 21.996], [5.483, 7.437, 22.002], [1.98, 9.961, 21.801], [5.271, 7.971, 16.982], [8.855, 7.543, 19.458], [0.231, 9.92, 23.753], [0.234, 7.112, 23.814], [1.619, 9.342, 18.302], [3.954, 2.423, 17.023], [0.234, 8.549, 22.284], [3.002, 5.763, 19.476], [7.233, 3.306, 22.291], [7.128, 4.551, 16.58], [7.235, 7.114, 23.816], [3.734, 3.301, 22.288], [0.185, 3.38, 20.198], [8.928, 4.368, 19.719], [0.235, 1.861, 23.813], [8.982, 5.966, 23.391], [5.486, 2.188, 22.002], [5.238, 7.288, 18.826], [5.739, 9.737, 19.412], [5.484, 5.965, 23.392], [8.983, 2.189, 22.0], [0.232, 4.67, 23.759], [6.623, 9.347, 17.474], [1.977, 3.821, 19.413], [7.208, 3.3, 20.151], [1.983, 7.435, 21.998], [1.681, 0.298, 15.682], [7.233, 8.554, 22.288], [0.994, 7.736, 14.852], [8.408, 7.486, 15.568], [0.126, 8.283, 20.184], [2.206, 0.856, 12.966], [4.554, 0.949, 19.743], [0.834, 2.486, 14.847], [8.995, 5.367, 15.524], [8.577, 10.22, 14.014], [4.278, 1.81, 14.815], [7.16, 1.114, 14.86], [2.066, 8.805, 16.356], [4.134, 2.118, 15.911], [5.702, 4.567, 18.183], [4.175, 9.708, 18.005], [6.131, 0.318, 11.389], [8.891, 8.126, 13.547], [1.018, 5.525, 15.096], [6.617, 6.602, 16.176], [1.334, 6.59, 14.458], [0.827, 1.86, 16.99], [10.008, 4.01, 14.204]]}, "structure_after_r2SCAN": {"cell_angstrom": [10.5, 10.5, 29.0], "elements": "O Si O O O O O O O O O O O Si Si Si O O Si Si O O O O Si Si O Si Si O Si O Si O O O O Si O Si Si O O O Si O O O O O Si O O O O O O O Si O Si O Si O O Si Si Si Si O O O Hf O O Hf Hf O O O O O O O O O O O O Hf O O O Hf O Hf O O O O O O Hf O Hf O O Hf Hf Hf O O Hf O O O Hf Hf O O O O Hf O Hf Hf O Hf O Hf O Hf O O Hf Hf O O O Hf O O O Hf O Sc O O O O O Sc O O Sc C O O Sc O O O C Sc Sc", "tags": "011001110001000011001101111100011001001110000010100101100001111000110011111211222221112122211112112122211122112122221122112121221122211222111212111111111111111111111", "positions_angstrom": [[9.02, 7.674, 6.065], [8.062, 7.821, 12.125], [3.076, 6.992, 10.811], [6.569, 7.898, 8.675], [5.704, 0.952, 7.717], [2.767, 8.777, 12.627], [7.223, 6.478, 12.384], [2.602, 1.914, 9.404], [7.184, 9.766, 6.127], [5.627, 4.313, 5.499], [6.888, 3.154, 7.384], [1.275, 3.461, 11.214], [9.786, 10.264, 6.025], [10.114, 6.482, 6.403], [3.222, 9.884, 6.345], [6.782, 3.162, 5.756], [2.169, 6.242, 13.227], [10.47, 0.069, 13.388], [4.653, 4.762, 6.765], [9.652, 3.538, 6.04], [5.569, 6.191, 10.32], [0.81, 5.99, 10.372], [3.261, 10.345, 7.897], [5.824, 2.664, 9.815], [5.799, 5.957, 11.887], [2.262, 6.154, 9.713], [1.936, 10.078, 10.346], [1.233, 0.773, 14.04], [9.175, 4.836, 8.662], [6.327, 1.685, 5.265], [5.993, 0.391, 6.193], [7.099, 10.195, 9.926], [2.798, 10.165, 11.756], [0.166, 2.249, 5.898], [3.303, 5.57, 6.34], [10.14, 5.055, 12.517], [5.41, 5.811, 7.731], [2.508, 6.942, 6.757], [6.241, 1.946, 12.356], [5.414, 3.016, 11.358], [7.722, 8.854, 9.342], [2.224, 7.022, 8.35], [3.272, 8.268, 6.265], [9.987, 6.098, 7.995], [8.67, 9.215, 6.556], [1.891, 0.118, 5.724], [8.454, 7.996, 10.561], [4.352, 3.371, 7.601], [8.7, 2.655, 13.22], [10.084, 5.055, 5.593], [0.534, 0.724, 6.427], [9.562, 4.181, 10.064], [1.067, 7.062, 6.046], [4.299, -0.072, 11.289], [5.88, 4.37, 12.047], [8.748, 9.251, 8.177], [8.274, 3.358, 5.184], [9.363, 3.619, 7.623], [5.638, 2.512, 8.19], [3.817, 2.983, 11.431], [7.254, 2.264, 13.733], [4.676, 6.734, 12.746], [0.186, 4.683, 11.092], [4.597, 10.316, 5.625], [0.81, 0.624, 8.057], [6.348, 6.304, 8.931], [2.62, 3.216, 10.348], [3.176, 7.249, 12.393], [2.168, 0.381, 8.947], [7.698, 5.417, 8.926], [7.183, 9.16, 12.543], [2.863, 4.632, 9.536], [7.764, 0.281, 16.702], [8.899, 3.909, 17.362], [4.061, 3.096, 19.653], [2.022, 0.286, 22.988], [2.677, -0.313, 19.204], [2.002, 1.456, 18.495], [3.771, 6.685, 23.42], [3.771, 9.492, 23.361], [7.27, 9.494, 23.368], [7.273, 1.435, 23.419], [3.772, 4.242, 23.366], [8.606, 9.17, 15.597], [6.936, 0.308, 18.634], [1.642, 6.664, 17.189], [9.012, 4.289, 21.412], [3.73, 7.646, 15.307], [9.021, 7.01, 21.605], [9.021, 0.288, 22.991], [5.52, 9.537, 21.407], [6.584, 3.43, 14.613], [7.678, 5.526, 19.396], [5.791, 2.023, 18.67], [10.482, 5.455, 18.976], [2.022, 5.537, 22.993], [9.562, 0.962, 17.007], [9.239, 6.956, 17.199], [9.011, 9.538, 21.407], [6.802, 2.118, 16.891], [7.27, 4.245, 23.374], [5.521, 4.289, 21.412], [5.523, 0.287, 22.992], [7.321, 8.23, 19.737], [5.174, 5.192, 19.384], [3.554, 8.285, 19.827], [3.772, 1.433, 23.418], [0.272, 2.873, 21.893], [10.606, 5.345, 16.852], [1.892, 7.136, 19.073], [2.019, 4.284, 21.41], [1.255, 3.668, 17.282], [3.774, 8.123, 21.89], [2.022, 1.758, 21.601], [5.522, 7.01, 21.607], [2.019, 9.533, 21.405], [5.243, 7.568, 16.492], [8.883, 7.109, 19.166], [0.27, 9.492, 23.358], [0.273, 6.685, 23.418], [1.539, 9.053, 18.11], [4.037, 1.928, 16.67], [0.272, 8.122, 21.889], [3.114, 5.416, 19.193], [7.272, 2.878, 21.896], [7.182, 4.228, 16.312], [7.273, 6.686, 23.421], [3.772, 2.874, 21.892], [0.224, 2.956, 19.823], [8.975, 3.916, 19.338], [0.274, 1.434, 23.418], [9.02, 5.539, 22.996], [5.524, 1.76, 21.607], [5.29, 6.922, 18.385], [5.647, 9.213, 18.955], [5.523, 5.538, 22.996], [9.022, 1.762, 21.604], [0.271, 4.243, 23.364], [6.484, 9.033, 16.979], [2.049, 3.515, 19.126], [7.247, 2.863, 19.766], [2.022, 7.007, 21.603], [1.742, 0.058, 15.456], [7.271, 8.127, 21.893], [0.99, 7.426, 14.744], [8.518, 7.149, 15.293], [0.166, 7.858, 19.844], [2.332, 0.802, 12.825], [4.53, 0.455, 19.273], [0.849, 2.252, 14.668], [9.116, 5.1, 15.26], [8.766, 9.883, 13.82], [4.56, 0.907, 14.65], [7.392, 0.835, 14.537], [2.259, 8.6, 16.193], [4.307, 1.414, 15.654], [5.712, 4.17, 17.811], [3.973, 9.159, 17.497], [6.162, 0.013, 11.526], [9.122, 7.85, 13.333], [1.184, 5.215, 14.889], [6.707, 6.249, 15.84], [1.43, 6.337, 14.314], [0.864, 1.594, 16.752], [10.109, 3.815, 13.96]]}, "run_times": ["melt and quench of 2 cells with the learned potential PET-MAD, 64 runs (165 atoms): 2,082 to 5,912 s each on 4 vCPUs (AMD EPYC, Intel Xeon).", "r²SCAN relaxation, 128 runs (165 atoms): 123 to 1,053 s each on 16 vCPUs (AMD EPYC, Intel Xeon).", "HSE06 single point, 4 runs (165 atoms): 531 to 640 s each on 16 vCPUs (AMD EPYC, Intel Xeon)."]}